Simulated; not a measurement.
{"layers_of": "CH2CHCH2", "formula": "C3H5", "series": "Only the coverage changes.", "face": "NiSi(111)", "about": "Part of a network of reactions for the thermal atomic layer deposition of NiSi on itself. The slab was cut from the crystal at rev-vdW-DF2's lattice (a = 5.156, b = 3.364, c = 5.600 Å), and is 8.2 Å thick, with its lowest 57% of atoms held and Ni and Si outermost. In rev-vdW-DF2 it had the lowest surface energy, by only 1 to 3%, of 39 endings of 9 low-index faces that aren't polar, each in its smallest cell, at chemical potentials midway between those of the film's equilibria with its two neighbouring solids. In rev-vdW-DF2's tests of this slab with Cl, CO and an adatom, a finer k-mesh than the energies' moved an energy of adsorption by up to 0.01 eV (0.8%), a wider cell (where the site was the same) by 0.009 eV (0.7%), and more held layers by 0.03 eV (2.3%), where the percentages are of those energies' mean size.", "method": "Plane-wave PAW DFT in our DFT code. rev-vdW-DF2 made the structures and vibrations, from starts that learned potentials proposed, and r²SCAN+rVV10, optB88-vdW and RPBE are single points on those structures. optB88-vdW is close kin to rev-vdW-DF2, so their agreement shows little. RPBE has no dispersion, so it binds large fragments too weakly, to the slab and to each other. A star marks what is adsorbed. Energies are electronic, with no zero-point energy unless they say so. PET-MAD ran with D3 dispersion. The slab is Ni42Si48, with its lowest 51 atoms held, in a cell of 1.16 nm² by 27.5 Å, with a dipole correction. Its k-mesh is 2×2 shifted for structures and 3×3 shifted for energies, which are extrapolated from a Gaussian smearing of 0.2 eV. Each energy had a search for lower electronic states. rev-vdW-DF2's also tested for a magnet, and the other methods have spin only where it found one. Each layer is the lowest that was found with every copy whole and touching the slab, and with no atom of the slab over about 1.8 Å from its site. It has to repeat with the cell, so an order that doesn't fit is missed. Copies may not come within bonding distance, of about 1.25 single bonds, except by metal, Si or B atoms, or as bare P. Nothing here tests a layer against breaking up, or against a compound of the film.", "known_errors": ["Against 9 binding energies of H, O and small molecules on Ru, Rh and Ir, derived from measurements, the mean absolute error was 0.33 eV (29% of the mean size) in rev-vdW-DF2, 0.49 (43%) in r²SCAN+rVV10, 0.33 (29%) in optB88-vdW and 0.29 (25%) in RPBE. In rev-vdW-DF2, all of them were too strong. RPBE's error is mostly that of NH₃ and two alkanes, which it binds too weakly or not at all. In rev-vdW-DF2, 7 differences between them of over 0.2 eV (0.61 on average) were 25% off, and 100% had the right sign. So rev-vdW-DF2 missed our pass mark (0.2 eV and 25%, with differences under 50% off and 85% right in sign). Trends between faces are barely tested. No measured case had a halogen, a precursor or a large ligand, or was on Mo or a compound.", "Against the 7 densest layers seen in vacuum on Ru and Rh, the mean absolute error was 0.10 of a layer (17% of the mean size) in rev-vdW-DF2, 0.14 (23%) in r²SCAN+rVV10, 0.10 (17%) in optB88-vdW and 0.08 (14%) in RPBE. Ours end where one more molecule binds by under 30 kT, partly at assumed temperatures, and Cl's and Br's were 56% and 31% too dense in rev-vdW-DF2, though slow sticking may limit the measured ones. Against 2 measured falls of binding with coverage on Ru, the mean absolute error was 0.18 eV (41% of the mean size) in rev-vdW-DF2, 0.15 (34%) in r²SCAN+rVV10, 0.18 (40%) in optB88-vdW and 0.07 (16%) in RPBE. So rev-vdW-DF2 met our pass mark (20% in the layers, and 0.2 eV and 50% in the falls). No measured case was of a large ligand, or on Mo or a compound.", "For 42 random fragments and faces, a search twice as long from another seed differed by 0.010 eV a copy on average over 216 counts (4% of their mean change with coverage), and 0.24 at worst, where no atom of the slab had moved by over 0.8 Å. Where one had, it was 0.037 eV a copy on average over 69 counts (11% of their mean change with coverage), and 0.23 at worst.", "In 54 random cases with no spin in the narrower cells, VASP's r²SCAN+rVV10 gave the changes in a copy's mean energy with coverage within 0.011 eV of this program's on average (2.4% of their mean size), and 0.05 eV at worst."], "search": "At each count the learned potential PET-MAD began 80 to 96 relaxations, of ordered and random arrangements and of changes to the lowest. Another learned potential also ranked the lowest, with short anneals. DFT relaxed up to 4 of each count, and a lower one may exist.", "reaction": "3 CH4(g) → CH2CHCH2* + 3.5 H2(g)", "how_to_read": "A further copy's energy is the mean for those added since the row before. Structures have z from the clean slab's highest atom, and leave out H. Distances between copies leave out H.", "clean_face_in_rev-vdW-DF2": {"sides_Å": [[12.21, 0.0], [-3.64, 9.48]], "repeats_of_its_smallest_cell": 3, "work_function_eV": 4.92, "highest_atoms_Å": "Ni -0.80 9.46 -1.69; Ni 4.48 6.30 -1.69; Ni 9.76 3.14 -1.69; Ni 3.29 2.61 -1.37; Ni 4.93 8.94 -1.37; Ni -2.00 5.78 -1.37; Si 1.27 3.45 -0.60; Si 6.56 0.29 -0.60; Si 8.20 6.61 -0.60; Ni 5.72 2.53 -0.51; Ni 7.36 8.85 -0.51; Ni 0.44 5.69 -0.52; Si 0.93 0.04 -0.30; Si 2.57 6.36 -0.30; Si 7.86 3.20 -0.30; Si 4.21 4.40 -0.20; Si 9.50 1.24 -0.20; Si -1.07 7.57 -0.20; Ni 1.14 8.19 -0.25; Ni 6.43 5.03 -0.25; Ni -0.50 1.86 -0.25; Si 4.20 0.91 0.00; Si 5.84 7.23 0.00; Si -1.08 4.07 0.00"}, "layers": [{"copies": 1, "per_nm²": 0.9, "each_further_copy_eV": {"rev-vdW-DF2": 1.17, "r²SCAN+rVV10": 1.22, "optB88-vdW": 1.16, "RPBE": 2.25, "range": "1.09 eV, 75% of their mean size (0.06 eV without RPBE)", "signs": "agree"}, "in_rev-vdW-DF2": {"copies_by_their_bonds": {"C to 1 Si (×3)": 1}, "bonds_to_the_slab_Å": {"C–Si": "1.92 to 1.97"}, "mean_bader_charge_e": -1.73, "work_function_eV": 4.52, "largest_move_of_a_slab_atom_Å": 0.41, "structure_Å": "C 10.15 3.99 1.70; C 8.83 3.22 1.54; C 9.02 1.70 1.56"}}, {"copies": 2, "per_nm²": 1.7, "each_further_copy_eV": {"rev-vdW-DF2": 1.25, "r²SCAN+rVV10": 1.32, "optB88-vdW": 1.24, "RPBE": 2.36, "range": "1.12 eV, 73% of their mean size (0.08 eV without RPBE)", "signs": "agree"}, "mean_of_all_copies_eV": {"rev-vdW-DF2": 1.21, "r²SCAN+rVV10": 1.27, "optB88-vdW": 1.2, "RPBE": 2.31}, "in_rev-vdW-DF2": {"copies_by_their_bonds": {"C to 1 Si (×3)": 2}, "bonds_to_the_slab_Å": {"C–Si": "1.92 to 1.97"}, "to_the_nearest_other_copy_Å": "4.04", "mean_bader_charge_e": -1.75, "work_function_eV": 4.2, "largest_move_of_a_slab_atom_Å": 0.39, "structure_Å": "C 10.11 4.00 1.71; C 8.79 3.22 1.55; C 8.97 1.69 1.60; C -0.37 10.28 1.69; C -1.70 9.52 1.53; C -1.53 7.99 1.54"}}, {"copies": 3, "per_nm²": 2.6, "each_further_copy_eV": {"rev-vdW-DF2": 1.32, "r²SCAN+rVV10": 1.42, "optB88-vdW": 1.29, "RPBE": 2.46, "range": "1.17 eV, 72% of their mean size (0.13 eV without RPBE)", "signs": "agree"}, "mean_of_all_copies_eV": {"rev-vdW-DF2": 1.25, "r²SCAN+rVV10": 1.32, "optB88-vdW": 1.23, "RPBE": 2.36}, "in_rev-vdW-DF2": {"copies_by_their_bonds": {"C to 1 Si (×3)": 3}, "bonds_to_the_slab_Å": {"C–Si": "1.93 to 1.97"}, "to_the_nearest_other_copy_Å": "4.05", "mean_bader_charge_e": -1.77, "work_function_eV": 3.96, "largest_move_of_a_slab_atom_Å": 0.35, "structure_Å": "C -0.41 10.29 1.70; C -1.73 9.51 1.53; C -1.57 7.98 1.58; C 4.87 7.13 1.70; C 3.55 6.35 1.53; C 3.71 4.82 1.58; C 10.15 3.96 1.70; C 8.83 3.19 1.53; C 8.99 1.66 1.58"}}, {"copies": 4, "per_nm²": 3.5, "each_further_copy_eV": {"rev-vdW-DF2": 3.53, "r²SCAN+rVV10": 3.87, "optB88-vdW": 3.44, "RPBE": 4.67, "range": "1.23 eV, 32% of their mean size (0.43 eV without RPBE)", "signs": "agree"}, "mean_of_all_copies_eV": {"rev-vdW-DF2": 1.82, "r²SCAN+rVV10": 1.96, "optB88-vdW": 1.78, "RPBE": 2.94}, "in_rev-vdW-DF2": {"copies_by_their_bonds": {"C to 1 Si (×3)": 2, "C to 1 Si": 1, "C to 1 Ni; C to 1 Si (×2)": 1}, "bonds_to_the_slab_Å": {"C–Ni": "2.05", "C–Si": "1.92 to 1.97"}, "to_the_nearest_other_copy_Å": "3.45 to 3.72", "mean_bader_charge_e": -1.38, "work_function_eV": 4.01, "largest_move_of_a_slab_atom_Å": 0.41, "structure_Å": "C -1.28 4.37 1.98; C 0.02 4.54 2.69; C 0.62 3.59 3.41; C 6.45 2.34 1.52; C 7.93 2.71 1.54; C 8.86 1.50 1.57; C -0.44 10.32 1.71; C -1.75 9.54 1.54; C -1.58 8.01 1.59; C 4.89 7.13 1.70; C 3.56 6.38 1.52; C 3.71 4.86 1.55"}}, {"copies": 5, "per_nm²": 4.3, "mean_of_all_copies_eV": {"rev-vdW-DF2": 2.22, "r²SCAN+rVV10": 2.38, "optB88-vdW": 2.17, "RPBE": 3.36}, "in_rev-vdW-DF2": {"copies_by_their_bonds": {"C to 1 Si (×3)": 2, "C to 1 Si": 2, "C to 1 Ni; C to 1 Si (×2)": 1}, "bonds_to_the_slab_Å": {"C–Ni": "2.12", "C–Si": "1.92 to 1.97"}, "to_the_nearest_other_copy_Å": "3.29 to 3.53", "mean_bader_charge_e": -1.24, "work_function_eV": 4.04, "largest_move_of_a_slab_atom_Å": 1.09, "structure_Å": "C -2.40 9.12 1.60; C -2.06 7.63 1.56; C -3.33 6.79 1.56; C 4.10 1.28 2.02; C 4.53 0.09 2.81; C 5.59 0.02 3.62; C 4.89 7.08 1.67; C 3.59 6.28 1.50; C 3.82 4.76 1.52; C 7.84 3.67 1.44; C 7.28 2.29 1.22; C 8.42 1.29 1.32; C -1.03 4.02 2.04; C 0.31 4.13 2.68; C 0.95 3.14 3.30"}}, {"copies": 6, "per_nm²": 5.2, "mean_of_all_copies_eV": {"rev-vdW-DF2": 2.42, "r²SCAN+rVV10": 2.59, "optB88-vdW": 2.35, "RPBE": 3.6}, "in_rev-vdW-DF2": {"copies_by_their_bonds": {"C to 1 Si (×3)": 3, "C to 1 Si": 3}, "bonds_to_the_slab_Å": {"C–Si": "1.92 to 1.98"}, "to_the_nearest_other_copy_Å": "3.22 to 3.27", "mean_bader_charge_e": -1.2, "work_function_eV": 4.02, "largest_move_of_a_slab_atom_Å": 0.33, "structure_Å": "C -2.33 9.13 1.49; C -1.93 7.65 1.39; C -3.15 6.74 1.41; C 2.97 5.97 1.48; C 3.33 4.49 1.37; C 2.08 3.63 1.37; C 8.17 2.73 1.52; C 8.59 1.26 1.40; C 7.38 0.34 1.37; C -1.06 4.16 2.02; C -0.76 2.84 2.67; C 0.00 2.65 3.75; C 4.25 1.09 2.02; C 4.47 -0.20 2.75; C 3.84 -0.55 3.88; C 5.93 7.36 2.04; C 6.19 6.05 2.72; C 5.53 5.61 3.80"}}, {"copies": 7, "per_nm²": 6.0, "mean_of_all_copies_eV": {"rev-vdW-DF2": 2.7, "r²SCAN+rVV10": 2.88, "optB88-vdW": 2.65, "RPBE": 3.91}, "in_rev-vdW-DF2": {"copies_by_their_bonds": {"C to 1 Si": 3, "C to 1 Si (×3)": 2, "C to 1 Ni": 1, "C to 1 Ni and 1 Si; C to 1 Si (×2); H to 1 Ni": 1}, "bonds_to_the_slab_Å": {"C–Ni": "2.12 to 2.23", "C–Si": "1.89 to 1.99", "H–Ni": "1.77"}, "to_the_nearest_other_copy_Å": "2.95 to 3.24", "mean_bader_charge_e": -1.07, "work_function_eV": 4.07, "largest_move_of_a_slab_atom_Å": 0.96, "structure_Å": "C 1.57 6.90 4.05; C 0.79 7.10 2.97; C 0.92 8.20 2.00; C 6.04 7.55 2.06; C 6.15 6.27 2.83; C 5.38 5.92 3.86; C 3.85 1.86 1.91; C 3.93 1.29 3.29; C 2.93 1.34 4.18; C -1.08 4.04 2.02; C -0.68 2.74 2.65; C -1.26 2.19 3.72; C -2.42 9.11 1.51; C -2.01 7.64 1.40; C -3.18 6.68 1.37; C 8.16 2.85 1.52; C 8.55 1.37 1.46; C 7.29 0.52 1.49; C 1.73 4.47 0.91; C 3.19 4.85 1.08; C 3.35 6.35 1.21"}}, {"copies": 8, "per_nm²": 6.9, "mean_of_all_copies_eV": {"rev-vdW-DF2": 2.93, "r²SCAN+rVV10": 3.13, "optB88-vdW": 2.88, "RPBE": 4.18}, "in_rev-vdW-DF2": {"copies_by_their_bonds": {"C to 1 Si": 3, "C to 1 Ni": 2, "C to 1 Si (×3)": 2, "C to 1 Ni and 1 Si; C to 1 Si (×2); H to 1 Ni": 1}, "bonds_to_the_slab_Å": {"C–Ni": "2.14 to 2.23", "C–Si": "1.89 to 1.98", "H–Ni": "1.75"}, "to_the_nearest_other_copy_Å": "2.97 to 3.15", "mean_bader_charge_e": -0.98, "work_function_eV": 4.2, "largest_move_of_a_slab_atom_Å": 0.81, "structure_Å": "C 6.09 4.96 2.06; C 7.02 5.31 3.17; C 6.65 5.92 4.30; C 8.51 3.14 1.28; C 8.44 1.65 1.07; C 7.00 1.25 0.88; C -0.81 1.73 2.04; C 0.22 1.88 3.10; C 0.00 2.33 4.35; C -2.31 9.10 1.38; C -1.95 7.64 1.28; C -3.20 6.80 1.30; C 4.20 1.00 2.02; C 4.56 -0.28 2.72; C 4.08 -0.66 3.91; C 2.88 5.78 1.51; C 3.29 4.33 1.30; C 2.13 3.39 1.17; C -0.79 4.85 2.11; C -1.71 4.87 3.28; C -1.75 5.82 4.22; C 5.66 8.08 1.98; C 4.51 8.46 2.86; C 4.62 9.24 3.93"}}], "denser_layers": "The search stopped once further copies bound over 3.5 eV more weakly than a lone one on PET-MAD. The last rows may lie past any real saturation.", "unevenness": "In rev-vdW-DF2 these counts lie above patches of a thinner and a denser layer: 5 (0.21 eV a cell). Either the copies gather into islands, or the denser layer rebuilds the face, or the cell or the search missed a lower arrangement.", "whether_the_methods_agree_on_further_copies": {"margin_eV": 0.05, "on_each_member's_sign": {"agree": 4, "disagree": 0}, "on_each_pair's_order": {"agree": 6, "disagree": 0}}, "doubts": ["Some of these results are doubtful; see the notes after them."], "notes_on_the_results": {"doubts": ["With 5, 7, 8 in the cell, atoms of the slab move by up to 1.1 Å, which the listed structures don't show. So those energies include a lifting of atoms or a rebuilding of the face, which wasn't searched for itself. They can lie several eV a cell above the lowest, so no further copy's energy is listed between such a row and the next."]}, "run_times": ["a search for a fragment's layers with the learned potential PET-MAD (154 atoms): 4,420 s on 16 vCPUs (AMD EPYC).", "anneals by molecular dynamics, and relaxations with a learned potential, and not DFT, 8 runs (98 to 154 atoms): 30 to 58 s each on one shared H100.", "relaxations with a learned potential, and not DFT, 8 runs (98 to 154 atoms): 1 to 4 s each on one shared H100.", "rev-vdW-DF2 relaxation of a slab in our DFT code, 28 runs (90 to 154 atoms): 40 to 339 s each on 16 vCPUs (AMD EPYC).", "rev-vdW-DF2 single point on a slab in our DFT code, with a search for lower electronic states, 10 runs (90 to 154 atoms): 25 to 486 s each on 16 vCPUs (AMD EPYC).", "r²SCAN+rVV10 single point on a slab in our DFT code, with a search for lower electronic states, 9 runs (90 to 154 atoms): 171 to 279 s each on 16 vCPUs (AMD EPYC).", "optB88-vdW single point on a slab in our DFT code, with a search for lower electronic states, 9 runs (90 to 154 atoms): 38 to 103 s each on 16 vCPUs (AMD EPYC).", "RPBE single point on a slab in our DFT code, with a search for lower electronic states, 9 runs (90 to 154 atoms): 40 to 84 s each on 16 vCPUs (AMD EPYC)."]}